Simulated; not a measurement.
{"film": "amorphous In–Ga–Zn oxide (In:Ga:Zn = 3:2:1)", "defect": "one added H", "method": "Plane-wave PAW DFT in VASP 6.6.1, with the potentials In_d, Ga_d_GW, Zn, O and H, at 450 eV, in a periodic amorphous cell of about 72 metal atoms, made self-consistent at the one k-point (¼, ¼, ¼). Each run begins with a rough one in PBEsol, which in a charged cell gives a BRMIX warning, as it starts from neutral atoms. Every run is a single point at a structure that r²SCAN relaxed in our DFT code, in a cell that a learned potential had quenched. A defect's structure is a minimum from a search about one site. It needn't be the lowest there, nor its charge the stable one. The cell has one defect for about 100 O, and a uniform background cancels any charge. Its O are matched to the perfect film's by the least movement, which also names any vacant site, and a distance from the defect is from the nearest of that site and its H. r²SCAN and LAK are meta-GGAs, and HSE06 is a screened hybrid. A shift is a core electron's binding energy, as XPS sees it, less its element's mean in the perfect cell. An initial-state shift has no hole, and is that of the depth of r²SCAN's 1s level, for the metals too. A shift with the hole comes from the cost in total energy of taking an electron from one atom's O 1s, In 3d, Ga 2p or Zn 2p shell and out of the cell, while the valence electrons relax, without spin, and the atoms and the other core electrons are held. That cost less the 1s level's depth is set against its mean over eight O, or two atoms of that metal, drawn at random from the perfect cell, and the difference is added to the initial-state shift. A defect's cell is aligned with the perfect one on the levels of the half of the atoms that lie furthest from the defect. The atoms described are any hydroxyl's O, the nearest metal to any H on metal and, where electrons are trapped, the nearby metal or pair of metals whose spheres gain most s electrons in r²SCAN. Beside an H, those must also match the metals that hold the electrons in our DFT code. If that leaves no O or no metal, the most changed one is added, which is that within 4 Å whose 1s level the defect moves most, up or down. In, Ga and Zn count as bonded to O within 2.65, 2.35 and 2.5 Å, and to H within 2.45, 2.2 and 2.25, and H to O within 1.3.", "film's_making": "The film is modelled by 8 cubic, periodic and stoichiometric cells of 174 atoms, with no surface and no hydrogen of their own. A learned potential cooled each from a melt, at 10 K/ps from 1,900 to 700 K, at no pressure. r²SCAN relaxed the cells to zero pressure, though a cube keeps a shear stress of about 1 GPa, and aged them: it put a vacancy (neutral, and +2) or a proton at each O, or a hydride beside each metal atom, relaxed, undid that and relaxed again, and kept any form that was over 0.04 eV lower with no O–O or metal–metal bond. A wider search can still find lower ones. A sputtered or ALD film isn't made so, and its structure may differ.", "known_errors": "An initial-state shift can have the wrong sign beside a defect: in our first 450 or so defects, r²SCAN's hole added 0.4 to 1.0 eV at a hydroxyl, and took 0.3 to 1.0 eV from a metal with trapped electrons, 0.2 ± 0.1 from a hydride's metal and 0.1 ± 0.2 from an O beside a vacancy. Beside a charged defect that was alone, with no free carriers, the shifts would be roughly 0.2 eV higher for each positive charge and lower for each negative one, which can be 100% of them, and that isn't added. The few drawn atoms leave the zero of the shifts with a hole unsure by about 0.04 eV, or 8% of a shift of 0.5 eV. In five defects' cells, a cutoff of 600 eV or four k-points moved r²SCAN's shifts by at most 0.01 eV, or 2% of their mean size. Between gases, such shifts were within about 5% of those of PySCF with all electrons, though each metal had only two or three gases. No larger cell was tried, and no second code has repeated a film.", "lab_check": "Against hydroxyls' measured O 1s shifts in eight crystalline hydroxides and oxyhydroxides, r²SCAN's were 14% (0.16 eV) off on average, mostly too small, which passes our bar of 25%. LAK's and HSE06's were 12% off. In amorphous InGaZnO₄, ZnGa₂O₄ and ZnAl₂O₄, seven separations of O 1s from a metal's line, less the same in that metal's own oxide, were 92% (0.23 eV) off in r²SCAN, which misses that bar, though the sources themselves scatter by 0.1 to 0.3 eV. The shifts of metal–metal bonds in GaSe and InSe had the right sign and were 33% too small, but are too few for a test. No shift at a vacancy or a hydride was checked.", "series": "XPS shifts: added H atoms in amorphous In–Ga–Zn oxide (In:Ga:Zn = 3:2:1)", "cell": {"name": "cell 6, site 150", "atoms_with_no_defect": "In36 Ga24 Zn12 O102", "side_Å": 13.09, "film's_density_g/cm³": 6.15}, "charge": "+1", "hydrogen_is": "a hydroxyl", "atoms_within_4_Å_of_the_defect_or_described_below,_by_their_numbers_in_this_cell,_xyz_in_Å": "H 174: 0.00 0.00 0.00; O 106: -0.65 -0.76 0.24; O 150: 0.90 1.11 -0.27; Ga 44: -2.12 0.15 0.95; Zn 64: 2.49 0.08 -0.41; Ga 59: 0.15 2.09 -1.64; O 154: -0.89 0.73 -2.43; In 19: 0.47 -2.38 1.18; O 172: -1.99 1.97 0.86; Ga 46: -0.76 -1.08 -2.74; O 124: 2.56 -1.80 0.00; O 117: 1.04 -1.21 2.78; In 5: 1.66 2.39 1.38; O 115: 0.20 1.70 2.76; O 141: 1.03 -1.52 -2.77; O 105: -1.86 -0.20 2.80; Ga 45: -0.13 -0.03 3.54; O 148: -3.44 -0.85 0.22; O 86: 3.25 0.99 1.29; O 111: -1.75 -2.46 -2.09; O 74: 0.34 -3.62 -0.51; In 22: -2.62 -2.81 -0.21; Zn 66: 2.88 -0.61 2.60; Ga 47: -1.38 2.69 2.50; O 87: -1.55 -3.29 1.55; O 163: -1.00 3.57 -1.49", "atoms": [{"line": "O 1s of atom 106", "is": "a hydroxyl's O", "neighbours_(and_how_many_O_each_metal_has)": "Ga at 1.87 Å (4 O), In at 2.18 Å (6 O); H at 1.028 Å", "from_the_defect_Å": 1.03, "in_the_perfect_film": "Ga at 1.85 Å (4 O), In at 2.16 Å (6 O), Ga at 2.19 Å (5 O), In at 2.42 Å (6 O)", "moved_from_there_Å": 0.54, "initial-state_shift_in_r²SCAN_eV": 0.5, "of_which_the_change_from_the_perfect_film_eV": 0.51, "shift_with_the_hole_eV": {"r²SCAN": 1.15, "LAK": 1.26, "HSE06": 1.15}}, {"line": "Ga 2p of atom 59", "is": "the most changed metal within 4 Å", "neighbours": "O at 1.82, 1.84, 1.88 and 1.88 Å; nearest metal In at 3.26 Å", "from_the_defect_Å": 2.66, "in_the_perfect_film": "O at 1.82, 1.85, 1.86 and 1.88 Å; nearest metal Zn at 3.25 Å", "moved_from_there_Å": 0.09, "initial-state_shift_in_r²SCAN_eV": 0.11, "of_which_the_change_from_the_perfect_film_eV": 0.26, "shift_with_the_hole_eV": {"r²SCAN": 0.11, "LAK": 0.1, "HSE06": 0.12}}], "other_atoms_within_4_Å": {"columns": "the atom (and its neighbours), its distance from the defect in Å, its initial-state shift in r²SCAN, and the change in that from the perfect film, in eV", "rows": ["O 150 (InGaZn) 1.46 0.28 0.51", "Ga 44 (4 O) 2.33 0.34 0.06", "Zn 64 (4 O) 2.53 0.43 0.12", "O 154 (InGa2) 2.69 0.51 0.31", "In 19 (6 O) 2.70 0.04 -0.10", "O 172 (InGa2) 2.93 0.35 0.05", "Ga 46 (4 O, was 5 O) 3.04 0.11 0.04", "O 124 (In3Zn) 3.13 0.50 0.11", "O 117 (InGaZn) 3.20 0.34 -0.05", "In 5 (5 O) 3.22 0.02 0.18", "O 115 (In2Ga2) 3.25 0.42 0.05", "O 141 (InGa2) 3.32 0.52 0.01", "O 105 (Ga3) 3.37 0.69 0.01", "Ga 45 (4 O) 3.55 0.37 -0.02", "O 148 (InGa2) 3.55 0.21 0.34", "O 86 (In3Zn2) 3.63 0.04 0.14", "O 111 (In2Ga, was In2Ga2) 3.67 -0.10 0.05", "O 74 (In4) 3.67 -0.68 -0.08", "In 22 (5 O, was 6 O) 3.85 0.02 0.12", "Zn 66 (4 O) 3.93 0.34 0.12", "Ga 47 (4 O) 3.93 0.20 0.04", "O 87 (In3Zn) 3.96 -0.08 0.11", "O 163 (In3Ga) 3.99 0.40 0.15"]}, "initial-state_shifts_in_r²SCAN_of_the_cell's_101_O_other_than_a_hydroxyl's": {"mean_change_from_the_perfect_film_of_the_14_within_4_Å_eV": 0.12, "greatest_eV": {"here": 0.88, "at_the_same_sites_in_the_perfect_film": 0.77}, "number_over_+0.8_eV": {"here": 1, "at_the_same_sites_in_the_perfect_film": 0}}, "rough_addition_to_the_shifts_beside_the_defect_if_it_were_alone,_with_no_background_or_free_carriers,_as_a_point_charge_in_the_film's_calculated_static_permittivity_eV": 0.18, "mean_seconds_for_one_hole_on_16_vCPUs,_with_the_last_two_starting_from_r²SCAN's_orbitals": {"the start in PBEsol": 320, "r²SCAN": 473, "LAK": 650, "HSE06": 3116}, "run_times": ["r²SCAN ground state, with core levels and field gradients, in VASP, 2 runs (174 to 175 atoms): 479 to 574 s each on 16 vCPUs (AMD EPYC, Intel Xeon).", "single points with a core hole in r²SCAN, then LAK, then HSE06, in VASP, 2 runs (175 atoms): 3,622 to 5,499 s each on 16 vCPUs (AMD EPYC, Intel Xeon).", "LAK ground state, with core levels and field gradients, in VASP (175 atoms): 835 s on 16 vCPUs (AMD EPYC).", "HSE06 ground state, with core levels and field gradients, in VASP (175 atoms): 4,020 s on 16 vCPUs (AMD EPYC)."]}